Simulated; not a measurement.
{"formula": "BaGa4O7", "space_group": "P6_3/m", "property": "large polarons", "method": {"name": "r²SCAN, by Fröhlich's model and Feynman's solution of it, from the band masses, the Born charges and the vibrations at Γ", "program": "dft", "known_error": "In our tests on six simple semiconductors and halides, the electrons' coupling lay within 20% of the value that follows from measurements in five (listed by Devreese, arXiv:cond-mat/0004497) and was half of it in CuCl (whose measured phonon we took from memory), and holes, edges of d or f bands and compounds of Pb, Bi or Po weren't tested."}, "notes": ["Masses are in electron masses, at the polar phonons' energy from each band edge, and α is the Fröhlich coupling. The model leaves out short-range forces, which can trap a carrier whatever its α.", "Here k is in the reciprocal vectors of the cell that is given.", "The remaining notes are on the crystal's structure and ground state.", "The gap in r²SCAN is typically 20 to 30% too narrow, by our tests."], "caution": "The crystal's structure or ground state is in some doubt; see the notes after the results.", "structure": {"cell": {"a": 5.08, "c": 13.707}, "sites": [["Ba", "2c", "1/3", "2/3", 0.25], ["Ga", "4e", 0, 0, 0.115], ["Ga", "4f", "1/3", "2/3", 0.5067], ["O", "2a", 0, 0, 0.25], ["O", "12i", 0.0076, 0.3557, 0.081]], "relaxed_in": "r²SCAN", "starting_structure": "a guess, made by putting other elements into another crystal's structure, and relaxing or resizing it with learned potentials"}, "values": {"electron_frohlich_coupling": 1.65, "electron_polaron_binding_meV": 104, "electron_polaron_mass_m_e": 0.44, "hole_frohlich_coupling": null, "hole_polaron_binding_meV": null, "hole_polaron_mass_m_e": null, "mean_longitudinal_polar_phonon_meV": 62}, "ground_state": {"method": "r²SCAN", "program": "dft", "energy_above_hull_meV_per_atom": 0, "magnetic_order": "none"}, "notes_on_the_results": {"notes": ["ε∞ is 3.53 and ε₀ is 10.8, and 1/ε∞ − 1/ε₀, as a mean over directions, is 0.190. The longitudinal polar modes that screen most lie between 25 and 87 meV. One mean stands for them only roughly.", "Electrons, at Γ: the conductivity mass is 0.32, and α uses ⟨√m⟩² = 0.32. Summed over the polar modes, α is 1.65, and with a mean phonon of 62 meV the length √(ħ/2mω) is 13.9 Å. The polaron is bound by 104 meV, and its mass is 0.44.", "Holes, at a point near k = (0.1, 0.1, 0): the conductivity mass is 2.8, and α uses ⟨√m⟩² = 3.4. Summed over the polar modes, α is 5.39, and with a mean phonon of 62 meV the length √(ħ/2mω) is 4.3 Å. The polaron is bound by 362 meV, and its mass is 14. With the band's anisotropy, the coupling adds to the polaron's mass, to first order, as α = 5.58 would in a round band. By direction and band, the masses run from about 1.0 to 9.9 or more, so one mass stands for them only roughly. The polaron's mass is unsure, since at so strong a coupling it rises steeply with any error in α, and the carrier may trap itself. None of these numbers for the holes counts as a value, since in some directions their band turns back short of the energy at which its mass is fitted, so that the fitted masses jump from one direction to the next.", "Each band within 0.12 eV of an edge is calculated out to 0.4 Å⁻¹ from it, and interpolated smoothly between the calculated directions. The conductivity mass is from the carriers' mean squared speed in those bands, by Boltzmann's weights. Their kT is set to two fifths of the phonons' energy, so that a parabolic band's current would be carried at that energy.", "For the coupling and the range of masses, a band is taken as a parabola in each direction, which understates α and the polaron's mass where it flattens further out. Where it doesn't reach the phonons' energy, the parabola is fitted where it comes nearest to that, and is rough. In the coupling, a split-off band counts by its Boltzmann factor at 300 K, or is left out if it's over 0.04 eV away and flat in some direction. A polaron's mass is the conductivity mass times the factor that Feynman's whole solution gives for the ellipsoid that best fits its band.", "The remaining notes are on the crystal's structure and ground state.", "Learned potentials relaxed some other structures of this formula and put them higher, and DFT didn't calculate them, so one may still be lower."]}, "run_times": {"this_property": ["r²SCAN DFPT Γ-point phonons, permittivity and Born charges with their ground state (24 atoms, 50 k-points, 50-point k-mesh for the density and further k-points of its own for the field's response): 57 s on 16 vCPUs (AMD EPYC).", "r²SCAN single point with band energies, 2 runs (24 atoms, 50 k-points): 9 s (bands at 49 k-points) and 25 s (bands at 197 k-points) on 16 vCPUs (AMD EPYC).", "r²SCAN single point with band energies, 3 runs (24 atoms, 50 k-points): from 12 s (bands at 8 k-points) to 15 s (bands at 14 k-points) on 4 vCPUs (AMD EPYC), summing to 42 s.", "Together these used 27 vCPU-minutes."]}}